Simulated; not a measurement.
{"film": "amorphous SiO₂ of low density", "gas": "Cl₂", "method": "Plane-wave PAW DFT in VASP 6.6.1, at Γ, in fixed periodic cells with one neutral molecule or atom of the gas. The learned potential PET-MAD-S 1.6, with D3, proposed the sites and paths, and chose the optimiser's steps. Any structure here was then relaxed on r²SCAN+rVV10's own forces, with a cutoff of 400 eV and VASP's standard PAW datasets for most non-metals. Those settings also gave the vibrations, and leave multiple bonds such as N₂'s about 1% too long. Energies are single points at those structures, with more accurate datasets and a cutoff of 600 eV, in r²SCAN+rVV10, rev-vdW-DF2, PBE0-D3(BJ) and r²SCAN. The last lacks long-range dispersion, and any of them may prefer another site or path than the first's. Spin is assumed to be absent. Energies have no zero-point or thermal term, unless they say so.", "cells": "The film is modelled by 5 periodic cells, with no surface, which were chosen from 12 for a low energy and a wide gap. Each was built from chosen groups, with no dangling bond, by Wooten, Winer and Weaire's bond switching on our own rough springs, at a chosen 1.8 g/cm³, so its chemistry is assumed, and a deposited film has more defects. The learned potential PET-MAD-S 1.6 then relaxed each, with or without a brief anneal, and kept whichever of 60 or more local disturbances lowered it, and r²SCAN+rVV10 relaxed it to zero stress. This case tried 5 of them, with their atoms relaxed again in VASP.", "check_against_measurements": "This case has no verdict of its own. r²SCAN+rVV10's medians, with zero-point energy, were compared with measurements by marks that were set beforehand. Plain, melt-quenched amorphous SiO₂ passes, against silica glass. For He, Ne, H₂, O₂, Ar and N₂ the barriers to diffusion are off by 0.11 eV (14%) on average, and the permeabilities, at 200 to 1,000 °C, by a factor of 5. With Kr too, the permeabilities' activation energies are off by 0.16 eV (19%). Ar's barriers are too high, and O₂'s and N₂'s too low. SiO₂ of ordinary density that was built by bond switching is too open: its permeabilities are about 30 times too high, and their activation energies just miss their mark of 25%. A looser set of four barriers to diffusion, whose real films may differ from these cells, is off by 44%, and misses its mark of 35%. He's in amorphous ZrSiO₄ is within 1%, and water's is too low by under 10% in SiO₂ and by about a quarter in porous SiCOH, but H₂'s in hydrogenated carbon is six times too high. Against membranes that probably have pores or defects, with no mark, the activation energies of He and H₂ in SiC:H are six to eight times too high, and in the most methylated SiCOH, He's is about 20% too high and CO₂'s a third of the measured one. So a deposited film may pass a gas far more easily than these cells do.", "known_errors": "These are of the barrier to permeation in r²SCAN+rVV10, with percentages of the values' mean size. A case's cells scatter by 0.42 eV (37%) on average, as a standard deviation, so a median of five is itself rough. In cells of 22 films, nearly all of light elements, eight k-points or single points in a second code (our DFT code) each moved it by under 0.01 eV (under 1%) on average. Relaxing at the final settings moved it by 0.02 eV (1%), mostly through one cell that fell by a fifth. In the learned potential, eight copies of the cell with one molecule lowered it by 0.04 eV (3%) on average, and by up to 0.12 eV, in the 20 that converged. A harder search from another seed gave the same value, to 0.03 eV, in 24 of 28 cells, a lower one in two, a higher one in one, and no path in one. ", "film_alone": {"atoms_in_a_cell": {"Si": 36, "O": 72}, "density_g_per_cm3": 1.95, "median_gap_at_Γ_eV": {"r²SCAN+rVV10": 6.31, "rev-vdW-DF2": 5.48, "PBE0-D3(BJ)": 8.24, "r²SCAN": 6.42}}, "definitions": "A cell's path is the lowest that was found on which the gas can go on without end, in any one direction, through the periodic film. A window is a narrow place between two voids, and a top is a maximum of the energy along a path. The barrier to permeation is the highest top's energy minus the free gas's, and is negative where the whole path lies below that. The barrier to diffusion is that top's energy minus the cell's lowest site's, for a gas that has come to equilibrium among the sites. The gas has to stay whole, with no new covalent bond, though it may bind to a metal's ion, and H₂O, NH₃, HF and H₂ to any cation. Nothing here includes pinholes, cracks, grain boundaries, pores wider than a cell or transport after a reaction, any of which can carry far more in a real film. The potential searched the windows, dropping any hop in which the gas reacts, and it alone shows that a path joins up. DFT converged those of its tops that could be the highest, and their rivals, and then relaxed to both sides of the highest. A ring is a loop of the film's bonds at that top. The gas is followed in straight lines from the top to the minima on both sides, and may cross the smallest ring well before or after the top, which counts only if that ring is still whole. A larger ring is also named if one was found around the gas at the top. A top's lowest vibration is taken for the one along the path, and is left out. The gas's vibrations are harmonic, with the film held. One whose force constant is negative or under 0.05 eV/Å² is listed as soft, and is raised to that wherever it's used. The film's strain energy is that of its atoms as they stand, with the gas taken away, minus the relaxed film's. Two of the film's atoms count as bonded up to 0.33 Å beyond their covalent radii's sum, but not a metal to a metal, Si or Ge, nor two cations that only share an edge. A bond is listed as broken or made only if their distance also changes by more than 0.5 Å.", "cells_with_a_value": 5, "median_barrier_to_permeation_eV": {"r²SCAN+rVV10": -0.1, "rev-vdW-DF2": -0.02, "PBE0-D3(BJ)": -0.09, "r²SCAN": 0.26}, "methods_with_dispersion_agree_on_that": {"on_the_sign": true, "spread_eV": 0.08, "as_a_percent_of_r²SCAN+rVV10's": 80}, "median_barrier_to_diffusion_eV": {"r²SCAN+rVV10": 0.41, "rev-vdW-DF2": 0.44, "PBE0-D3(BJ)": 0.41, "r²SCAN": 0.46}, "r²SCAN+rVV10's_medians_with_the_gas's_zero-point_energy_eV": {"permeation": -0.07, "diffusion": 0.42}, "rough_permeability": {"about": "By transition-state theory at each cell's highest top alone: (kT/h) × (q_top/q_gas) × exp(−E/kT) × L²/(3V) ÷ RT. E is the barrier to permeation with no zero-point energy, L the path's repeat and V the cell's volume. q_top is the partition function of the gas's vibrations there, less the lowest, and q_gas the free ideal gas's in a unit volume, both from the bottoms of their wells. Every method takes r²SCAN+rVV10's vibrations. For a dilute gas, the flux through a film is this times the difference in pressure, divided by the thickness. It leaves out other paths and tops, tunnelling, the film's own motion and any change in the film on heating. It's therefore uncertain by a power of ten at best, and by many where the barrier is high, the film is cold or the cells differ. At 25 °C the median cell's lowest site would be half full at about 1e3 Pa, above which the gas isn't dilute and this may not hold.", "median_log10_of_mol_per_m_s_Pa": {"25 °C": {"r²SCAN+rVV10": -14.5, "rev-vdW-DF2": -15.7, "PBE0-D3(BJ)": -14.4, "r²SCAN": -20.4}, "200 °C": {"r²SCAN+rVV10": -14.7, "rev-vdW-DF2": -15.5, "PBE0-D3(BJ)": -14.6, "r²SCAN": -18.4}, "400 °C": {"r²SCAN+rVV10": -14.7, "rev-vdW-DF2": -15.3, "PBE0-D3(BJ)": -14.7, "r²SCAN": -17.3}, "900 °C": {"r²SCAN+rVV10": -14.6, "rev-vdW-DF2": -15.0, "PBE0-D3(BJ)": -14.6, "r²SCAN": -16.1}}, "r²SCAN+rVV10's_in_each_cell": {"25 °C": [-13.0, -13.1, -14.5, -30.3, -14.9], "200 °C": [-13.8, -13.9, -14.7, -24.9, -15.2], "400 °C": [-14.1, -14.3, -14.7, -22.2, -15.3], "900 °C": [-14.3, -14.5, -14.6, -19.2, -15.2]}}, "by_cell": {"cell 1": {"search": "The potential tried 69 windows and relaxed 19 hops among 52 sites, in 13,280 force calls. The path repeats after 12.0 Å. DFT was run at 2 of its 8 tops, and at 0 of rival paths.", "highest_top": {"energy_above_the_free_gas_eV": {"r²SCAN+rVV10": -0.18, "rev-vdW-DF2": -0.08, "PBE0-D3(BJ)": -0.18, "r²SCAN": 0.18}, "r²SCAN+rVV10": {"it_is": "a converged saddle", "zero-point_energy_above_the_free_gas's_eV": 0.02, "gas's_wavenumbers_per_cm": [40, 70, 110, 160, 560], "gas's_bonds_Å": [1.976], "nearest_contacts_Å": "Cl···O 2.93, Cl···O 3.00, Cl···O 3.08, Cl···O 3.09, Cl···O 3.16, Cl···O 3.41", "gas's_Bader_charge": 0.01, "from_its_centre_to_the_untouched_film's_nearest_atom_Å": 2.86, "film's_largest_move_Å": "O 0.19", "film's_strain_energy_eV": 0.08, "film's_bonds_changed": "none", "gas's_atoms_from_its_centre_Å": "Cl -0.39 -0.85 0.34; Cl 0.39 0.85 -0.34", "film's_atoms_within_4_Å_of_that_centre": "O -2.97 0.26 -0.51; O 1.39 -2.31 -1.59; O -2.24 1.24 1.81; O 0.09 1.08 3.11; O 1.40 -1.16 2.82; O 0.07 -0.86 -3.30; O 1.77 -2.98 0.91; Si -3.49 0.80 0.91; Si 1.48 -1.59 -3.02; Si -1.51 1.32 3.24; O -2.54 -0.53 -2.87; Si 2.44 -2.16 2.13; Si 2.31 -3.16 -0.60; O 2.63 -0.46 -2.97"}}, "barrier_to_diffusion_eV": {"r²SCAN+rVV10": 0.36, "rev-vdW-DF2": 0.41, "PBE0-D3(BJ)": 0.34, "r²SCAN": 0.38}, "the_step_across_that_top_in_r²SCAN+rVV10": {"gas's_move_Å": 2.5, "film's_largest_move_Å": 0.2, "smallest_ring_found_that_the_gas_passes_through": "Si₈O₈", "top_above_the_minima_on_its_two_sides,_at_the_relaxations'_settings_eV": [0.33, 0.06]}}, "cell 2": {"search": "The potential tried 71 windows and relaxed 10 hops among 44 sites, in 11,011 force calls. The path repeats after 12.5 Å. DFT was run at 1 of its 6 tops, and at 0 of rival paths.", "highest_top": {"energy_above_the_free_gas_eV": {"r²SCAN+rVV10": -0.18, "rev-vdW-DF2": -0.11, "PBE0-D3(BJ)": -0.19, "r²SCAN": 0.16}, "r²SCAN+rVV10": {"it_is": "a converged saddle", "zero-point_energy_above_the_free_gas's_eV": 0.02, "gas's_wavenumbers_per_cm": [60, 80, 110, 150, 560], "gas's_bonds_Å": [1.978], "nearest_contacts_Å": "Cl···O 2.98, Cl···O 3.02, Cl···O 3.07, Cl···O 3.16, Cl···O 3.18, Cl···O 3.33", "gas's_Bader_charge": 0.02, "from_its_centre_to_the_untouched_film's_nearest_atom_Å": 2.81, "film's_largest_move_Å": "O 0.20", "film's_strain_energy_eV": 0.06, "film's_bonds_changed": "none", "gas's_atoms_from_its_centre_Å": "Cl -0.03 -0.47 0.87; Cl 0.03 0.47 -0.87", "film's_atoms_within_4_Å_of_that_centre": "O -1.07 -2.18 -1.67; O 1.58 -2.31 -0.98; O -2.45 1.52 1.43; O 2.75 1.84 0.00; Si 0.19 -3.09 -1.22; O -1.07 3.15 -0.03; O 2.19 1.50 2.50; Si 3.33 1.25 1.38; O 3.65 -0.31 1.32; Si -2.48 2.97 0.69; O 1.20 3.57 -1.27"}}, "barrier_to_diffusion_eV": {"r²SCAN+rVV10": 0.38, "rev-vdW-DF2": 0.44, "PBE0-D3(BJ)": 0.36, "r²SCAN": 0.41}, "the_step_across_that_top_in_r²SCAN+rVV10": {"gas's_move_Å": 4.1, "film's_largest_move_Å": 0.1, "smallest_ring_found_that_the_gas_passes_through": "Si₁₀O₁₀", "top_above_the_minima_on_its_two_sides,_at_the_relaxations'_settings_eV": [0.26, 0.1]}}, "cell 3": {"search": "The potential tried 72 windows and relaxed 51 hops among 47 sites, in 22,752 force calls. The path repeats after 12.1 Å. DFT was run at 2 of its 7 tops, and at 1 of rival paths.", "highest_top": {"energy_above_the_free_gas_eV": {"r²SCAN+rVV10": -0.08, "rev-vdW-DF2": -0.01, "PBE0-D3(BJ)": -0.09, "r²SCAN": 0.26}, "r²SCAN+rVV10": {"it_is": "a converged saddle", "zero-point_energy_above_the_free_gas's_eV": 0.02, "gas's_wavenumbers_per_cm": [50, 50, 80, 180, 550], "gas's_bonds_Å": [1.978], "nearest_contacts_Å": "Cl···O 2.86, Cl···O 2.89, Cl···O 3.08, Cl···O 3.28, Cl···O 3.29, Cl···Si 3.35", "gas's_Bader_charge": 0.01, "from_its_centre_to_the_untouched_film's_nearest_atom_Å": 2.78, "film's_largest_move_Å": "O 0.26", "film's_strain_energy_eV": 0.13, "film's_bonds_changed": "none", "gas's_atoms_from_its_centre_Å": "Cl 0.49 0.05 0.86; Cl -0.49 -0.05 -0.86", "film's_atoms_within_4_Å_of_that_centre": "O 0.53 2.83 0.07; O 2.59 1.53 -0.84; O -0.58 -2.36 1.96; O 0.05 -3.42 -0.46; Si 0.46 -3.28 1.12; Si 2.08 3.00 -0.35; O 2.00 -2.82 1.26; O -3.03 -1.40 1.70; O -2.70 2.35 -1.22; O -1.14 3.09 2.06; Si -0.49 3.82 0.80; Si -1.98 -2.08 2.71"}}, "barrier_to_diffusion_eV": {"r²SCAN+rVV10": 0.43, "rev-vdW-DF2": 0.47, "PBE0-D3(BJ)": 0.41, "r²SCAN": 0.48}, "the_step_across_that_top_in_r²SCAN+rVV10": {"gas's_move_Å": 3.4, "film's_largest_move_Å": 0.2, "smallest_ring_found_that_the_gas_passes_through": "Si₁₀O₁₀", "top_above_the_minima_on_its_two_sides,_at_the_relaxations'_settings_eV": [0.44, 0.13]}}, "cell 4": {"search": "The potential tried 73 windows and relaxed 77 hops among 60 sites, in 41,097 force calls. The path repeats after 12.5 Å. DFT was run at 2 of its 6 tops, and at 9 of rival paths.", "highest_top": {"energy_above_the_free_gas_eV": {"r²SCAN+rVV10": 0.81, "rev-vdW-DF2": 0.86, "PBE0-D3(BJ)": 0.86, "r²SCAN": 1.21}, "r²SCAN+rVV10": {"it_is": "a converged saddle", "zero-point_energy_above_the_free_gas's_eV": 0.03, "gas's_wavenumbers_per_cm": [90, 90, 120, 240, 560], "gas's_bonds_Å": [1.976], "nearest_contacts_Å": "Cl···O 2.68, Cl···O 2.80, Cl···O 2.86, Cl···O 3.18, Cl···O 3.20, Cl···Si 3.22", "gas's_Bader_charge": 0.01, "from_its_centre_to_the_untouched_film's_nearest_atom_Å": 2.3, "film's_largest_move_Å": "O 0.98", "film's_strain_energy_eV": 0.71, "film's_bonds_changed": "none", "gas's_atoms_from_its_centre_Å": "Cl 0.80 0.40 -0.42; Cl -0.80 -0.40 0.42", "film's_atoms_within_4_Å_of_that_centre": "O -0.17 -2.42 -1.50; O -0.27 0.82 2.75; O 1.74 -0.96 2.30; O -0.83 2.81 0.91; O -2.42 -0.77 -1.84; O 1.35 -2.94 0.53; Si -1.28 -1.78 -2.45; Si 1.11 0.16 3.28; Si -0.82 2.32 2.47; O -0.37 -0.88 -3.42; Si 0.29 -3.58 -0.52; Si 1.54 -2.55 2.09; O -1.56 1.41 -3.09; Si -2.86 0.64 -2.48; O 0.90 3.65 -0.88; Si -0.33 0.68 -3.86; O 1.01 1.51 -3.51"}}, "barrier_to_diffusion_eV": {"r²SCAN+rVV10": 1.28, "rev-vdW-DF2": 1.28, "PBE0-D3(BJ)": 1.33, "r²SCAN": 1.36}, "the_step_across_that_top_in_r²SCAN+rVV10": {"gas's_move_Å": 3.6, "film's_largest_move_Å": 1.0, "smallest_ring_found_that_the_gas_passes_through": "Si₉O₉", "top_above_the_minima_on_its_two_sides,_at_the_relaxations'_settings_eV": [1.28, 0.11]}}, "cell 5": {"search": "The potential tried 71 windows and relaxed 15 hops among 54 sites, in 9,160 force calls. The path repeats after 12.3 Å. DFT was run at 3 of its 10 tops, and at 0 of rival paths.", "highest_top": {"energy_above_the_free_gas_eV": {"r²SCAN+rVV10": -0.1, "rev-vdW-DF2": -0.02, "PBE0-D3(BJ)": -0.04, "r²SCAN": 0.3}, "r²SCAN+rVV10": {"it_is": "a converged saddle", "zero-point_energy_above_the_free_gas's_eV": 0.03, "gas's_wavenumbers_per_cm": [80, 110, 130, 150, 550], "gas's_bonds_Å": [1.98], "nearest_contacts_Å": "Cl···O 2.96, Cl···O 3.08, Cl···O 3.08, Cl···O 3.11, Cl···O 3.13, Cl···O 3.19", "gas's_Bader_charge": 0.02, "from_its_centre_to_the_untouched_film's_nearest_atom_Å": 2.82, "film's_largest_move_Å": "O 0.26", "film's_strain_energy_eV": 0.12, "film's_bonds_changed": "none", "gas's_atoms_from_its_centre_Å": "Cl -0.79 0.55 0.22; Cl 0.79 -0.55 -0.22", "film's_atoms_within_4_Å_of_that_centre": "O -1.75 -1.25 -2.13; O -0.30 -2.56 1.66; O 2.51 1.97 0.25; O -0.75 -0.41 3.14; O 0.48 3.11 -1.05; Si -1.37 -1.81 2.61; O 2.13 1.46 -2.31; O 0.35 -0.27 -3.46; Si 2.02 2.59 -1.18; Si -1.27 -0.22 -3.25; O -1.60 1.33 -2.86; O -1.82 -3.16 -0.36; O 0.83 3.07 1.83; O -2.78 -1.61 1.87; Si -2.72 -2.26 -1.34; Si -0.64 -3.70 0.56"}}, "barrier_to_diffusion_eV": {"r²SCAN+rVV10": 0.41, "rev-vdW-DF2": 0.44, "PBE0-D3(BJ)": 0.45, "r²SCAN": 0.46}, "the_step_across_that_top_in_r²SCAN+rVV10": {"gas's_move_Å": 2.4, "film's_largest_move_Å": 0.1, "smallest_ring_found_that_the_gas_passes_through": "Si₉O₉", "top_above_the_minima_on_its_two_sides,_at_the_relaxations'_settings_eV": [0.23, 0.12]}}}, "run_times": ["r²SCAN+rVV10 relaxation and vibrations of the free gas, in VASP (2 atoms): 328 s on 16 vCPUs (AMD EPYC).", "single points in r²SCAN+rVV10, then rev-vdW-DF2, then r²SCAN, then PBE0-D3(BJ), in VASP, 16 runs (2 to 110 atoms): 321 to 2,291 s each on 16 vCPUs (AMD EPYC, Intel Xeon).", "r²SCAN+rVV10 relaxation of the film alone, in VASP, 6 runs (108 atoms): 182 to 556 s each on 16 vCPUs (AMD EPYC, Intel Xeon).", "the search for sites and paths with the learned potential PET-MAD-S 1.6, 5 runs (110 atoms): 920 to 5,201 s each on 16 vCPUs (Intel Xeon).", "r²SCAN+rVV10 relaxation of the gas at a site, in VASP, 20 runs (110 atoms): 157 to 575 s each on 16 vCPUs (AMD EPYC, Intel Xeon).", "r²SCAN+rVV10 search for the saddle at a top, in VASP, 20 runs (110 atoms): 312 to 2,273 s each on 16 vCPUs (AMD EPYC, Intel Xeon).", "r²SCAN+rVV10 relaxations from both sides of the highest top, in VASP, 5 runs (110 atoms): 559 to 1,515 s each on 16 vCPUs (AMD EPYC, Intel Xeon).", "single points in r²SCAN+rVV10, in VASP, 10 runs (108 atoms): 276 to 547 s each on 16 vCPUs (AMD EPYC, Intel Xeon).", "r²SCAN+rVV10 vibrations of the gas in the held film, in VASP, 10 runs (110 atoms): 653 to 2,199 s each on 16 vCPUs (AMD EPYC, Intel Xeon)."]}